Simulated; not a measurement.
{"formula": "Mg2Al", "space_group": "C2/m", "property": "relaxed structure and formation energy", "method": {"name": "r²SCAN", "program": "dft", "known_error": "On alloys and other crystals with few anions or none in our tests, it missed measured formation enthalpies by 0.05 eV per atom and volumes by 1.5% on average. Its competing phases and elements may have used any of our builds. Put on one zero, their energies agreed within 0.13 meV per atom in nine of ten, but about one magnetic run in fifty ended in another state."}, "notes": ["A learned potential took the relaxation's first steps, and DFT finished it. No distortion of lower symmetry was looked for, except any that an order of spins or orbitals brings, so the crystal may be unstable against one.", "The hull is built from a list of measured and predicted phases of these elements, in the same method. Most of those were relaxed by a learned potential and then loosely by DFT, which in a few left the potential's cell as it was.", "The states at the Fermi level are averaged over about 0.1 eV.", "A label such as Mg1 counts that element's sites, in the structure's order.", "The formation energy is relative to hcp Mg and fcc Al."], "values": {"formation_energy_eV_per_atom": 0.038, "energy_above_hull_meV_per_atom": 53, "cohesive_energy_eV_per_atom": 2.3, "band_gap_eV": 0.0, "states_at_fermi_level_per_eV_per_atom": 0.39, "unenhanced_sommerfeld_coefficient_mJ_per_K2_per_mol_of_atoms": 0.93, "density_g_per_cm3": 2.06, "volume_Å3_per_atom": 20.29, "magnetic_order": "none", "dimensions_of_bonding": 3, "is_polar": false, "nearest_neighbours_Å": {"Al–Al": 2.85, "Mg–Al": 2.94}, "neighbours": {"Mg1": "5 Al (2 at 2.94, 2 at 3.00 and 1 at 3.02 Å) and 7 Mg at 3.06 to 3.23 Å [cuboctahedron]", "Mg2": "2 Al at 2.99 Å and 10 Mg at 3.06 to 3.23 Å [cuboctahedron]", "Al": "5 Al (2 at 2.85, 2 at 3.08 and 1 at 3.31 Å) and 7 Mg at 2.94 to 3.02 Å [cuboctahedron]"}, "lowest_mixture_of_other_formulas": [{"formula": "Mg3Al2", "space_group": "P4_132", "share_of_atoms": 0.833, "formation_energy_eV_per_atom": -0.018, "structure_is_from": "OQMD"}, {"formula": "Mg", "share_of_atoms": 0.167}], "energy_above_that_mixture_meV_per_atom": 53}, "structure": {"cell": {"a": 10.221, "b": 3.076, "c": 8.55, "beta": 115.07}, "sites": [["Mg", "4i", 0.0045, 0, 0.2281], ["Mg", "4i", 0.3346, 0, 0.4079], ["Al", "4i", 0.3214, 0, 0.9193]], "relaxed_in": "r²SCAN", "before_relaxation": {"source": "a calculated one from the Alexandria database", "space_group": "C2/m", "cell": {"a": 10.286, "b": 3.039, "c": 8.742, "beta": 114.99}, "sites": [["Mg", "4i", 0.0033, 0, 0.2326], ["Mg", "4i", 0.3341, 0, 0.4096], ["Al", "4i", 0.3235, 0, 0.9193]]}}, "notes_on_the_results": {"notes": ["Another structure of this formula, one built by analogy with a form of Mg₂In, in space group P-62m, lies 26 meV per atom below the crystal. That structure has a formation energy of 0.012 eV per atom and 20.3 Å³ per atom, and is listed with 9 atoms in its primitive cell. On its own mesh of k-points, that structure's gap is zero in r²SCAN.", "No lower state came from starting with parallel or opposed spins."]}, "run_times": {"relaxation_and_ground_state": ["The learned potential PET-MAD, first guess at the structure, which DFT may not use (6 atoms): 9 s on 4 vCPUs (AMD EPYC).", "r²SCAN single point, 8 runs (6 atoms): from 5 s (288 k-points, light settings) to 15 s (800 k-points) on 4 vCPUs (AMD EPYC), summing to 85 s.", "r²SCAN single point, 4 runs (12 atoms, 144 k-points, spin-polarised, light settings): 6 to 8 s each on 16 vCPUs (AMD EPYC), summing to 27 s.", "r²SCAN relaxation, 2 runs (6 atoms): 12 s (288 k-points, 11 steps) and 17 s (800 k-points, 8 steps) on 16 vCPUs (AMD EPYC).", "r²SCAN single point with band energies (6 atoms, 432 k-points, bands at 552 k-points): 9 s on 16 vCPUs (AMD EPYC).", "Together these used 24 vCPU-minutes."]}}